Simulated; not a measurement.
{"formula": "DyVO4", "space_group": "I4_1/amd", "property": "relaxed structure and ground state", "method": {"name": "B3LYP", "program": "our DFT code", "in_general": "The crystal is relaxed with density functional theory in our DFT code, a plane-wave PAW code, using B3LYP, a hybrid functional that was fitted to molecules, with a fifth of exact exchange, with spin. DFT starts from a learned potential's guess (PET-MAD or PET-OMat) where that lies near the starting structure, and from the starting structure too where the guess goes far. A few collinear magnetic orders are tried wherever a moment survives, and the relaxation keeps the starting symmetry unless such an order lowers it. All this is at 0 K, for perfectly ordered crystals, without zero-point energy, spin–orbit coupling, a Hubbard U or long-range dispersion forces. Here r²SCAN relaxes each crystal first and searches its magnetic orders. B3LYP then relaxes it again on a coarser k-mesh, and its energy is corrected to the usual mesh by the change that r²SCAN shows between the two. In HSE06, where we tested it, that leaves an error of about 2 meV per atom in an insulator, and up to 20 in a metal. Where both functionals give a crystal no moments and a gap of over 0.15 eV, and r²SCAN shows that the coarser mesh displaces its structure, that is corrected in the same way.", "caveats": ["Holding 4f in the core can leave false steps in formation energy against La and Lu, which keep it in the valence. We haven't measured them in B3LYP. A frozen 4f shell overstates the lanthanides' contraction. In our r²SCAN tests against measured cells, insulators' volumes were typically 2% too large with Pr or Nd and 1 to 2% too small with Dy to Tm, against 0.5% too large with Y, La or Lu.", "Our PAW files hold the 4f electrons of Dy in the core, as those of a trivalent ion, so its 4f moments and levels are left out unless a method treats that shell by name."]}, "notes": ["Dy is calculated as trivalent, with its 4f electrons held in the core, so their moment and levels are left out. Its PAW file is pslibrary's, regenerated by Quantum ESPRESSO 7.5's atomic code with an added f projector that was set by agreement with VASP.", "Holding 4f in the core can leave false steps in formation energy against La and Lu, which keep it in the valence. We haven't measured them in B3LYP. A frozen 4f shell overstates the lanthanides' contraction. In our r²SCAN tests against measured cells, insulators' volumes were typically 2% too large with Pr or Nd and 1 to 2% too small with Dy to Tm, against 0.5% too large with Y, La or Lu."], "structure": {"origin_choice": 2, "cell": {"a": 7.182, "c": 6.318}, "sites": [["Dy", "4a", 0, 0.75, 0.125], ["V", "4b", 0, 0.25, 0.375], ["O", "16h", 0, 0.0672, 0.2025]], "relaxed_in": "B3LYP", "starting_structure": "a measured one from the Crystallography Open Database", "before_relaxation": {"space_group": "I4_1/amd", "origin_choice": 2, "cell": {"a": 7.143, "c": 6.313}, "sites": [["Dy", "4a", 0, 0.75, 0.125], ["V", "4b", 0, 0.25, 0.375], ["O", "16h", 0, 0.065, 0.199]]}}, "values": {"volume_Å3_per_atom": 13.58, "density_g_per_cm3": 5.66, "band_gap_eV": 4.78, "least_direct_gap_eV": 4.78, "magnetic_order_without_4f_moments": "none"}, "measured": ["Measured at an unlisted temperature: a = 7.143 Å and c = 6.313 Å (Fuess and Kallel, Journal of Solid State Chemistry 5, 11, 1972; COD 1526060). The relaxed volume is 1.2% larger. In the measured cell, the relaxed fractional coordinates put every atom within 0.03 Å of its measured place."], "notes_on_the_results": {"notes": ["Relaxed DyVO₄: space group I4_1/amd, 12 atoms in the primitive cell, 13.58 Å³ per atom, 5.66 g/cm³", "Neighbours: Dy has 8 O (4 at 2.33 and 4 at 2.45 Å) [distorted DyO₈ triangular dodecahedron]. V has 4 O at 1.71 Å [VO₄ tetrahedron, angles 101 to 114°]. O has 1 V at 1.71 Å and 2 Dy at 2.33 and 2.45 Å. The shortest Dy–V distance is 3.16 Å, Dy–Dy 3.92 Å and V–V 3.92 Å.", "Formation energy: −3.351 eV per atom, from hcp Dy (space group P6_3/mmc, with weak antiferromagnetic 5d moments in B3LYP), bcc V (space group Im-3m) and O₂ molecules.", "Magnetism: no moments. Dy's 4f moment is left out, since its 4f electrons are held in the core.", "r²SCAN had relaxed the crystal to 13.25 Å³ per atom.", "Band gap (B3LYP): 4.78 eV, direct, at Γ. On this structure r²SCAN's gap is 3.35 eV, and direct."]}, "run_times": {"this_calculation": ["Our DFT code, r²SCAN single point, 4 runs (12 atoms): from 5 s (3×3×3 k-mesh) to 11 s (256 k-points) on 4 vCPUs, summing to 32 s.", "Our DFT code, r²SCAN relaxation (12 atoms, 4×4×4 k-mesh, 5 steps): 16 s on 4 vCPUs (AMD EPYC).", "Our DFT code, B3LYP relaxation (12 atoms, 3×3×3 k-mesh, 5 steps): 33 s on 16 vCPUs (AMD EPYC).", "Our DFT code, r²SCAN single point with band energies, 3 runs (12 atoms, 4×4×4 k-mesh): from 5 s (bands at 9 k-points) to 12 s (bands at 60 k-points) on 4 vCPUs (Intel Xeon), summing to 23 s.", "Our DFT code, B3LYP single point with band energies (12 atoms, 32 k-points, bands at 1 k-point): 16 s on 16 vCPUs (AMD EPYC).", "Together these used 18 vCPU-minutes."]}}